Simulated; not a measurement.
{"title": "Selective deposition: binding and first reactions of MoO₂Cl₂ [dichlorodioxomolybdenum] on bare Ru(0001)", "notation": "A star marks what is bound to the surface.", "series": [{"series": "Selective deposition: MoO₂Cl₂ [dichlorodioxomolybdenum] on each surface", "what_changes": "the surface"}, {"series": "Selective deposition: each precursor on bare Ru(0001)", "what_changes": "the precursor"}], "method": {"slab": "The slab was cut from the bulk crystal, with 4 atomic layers. The lowest 2 are held at the bulk's places. For this record DFT relaxed all but the 32 held atoms of the slab's 64 (Ru₆₄), in a periodic cell of 10.79 by 10.79 Å at 120° (1.01 nm²) that is 25 Å high.", "dft": "Plane-wave PAW DFT, with a cutoff of 540 eV (around which the plane waves fade out), a 3×3 mesh of k-points shifted from Γ by 0.5 and 0.5 of a step, Gaussian smearing of 0.2 eV and a dipole correction. Each gas is one molecule in a box, at the same cutoff. Structures were converged on r²SCAN+rVV10's own forces, to 0.03 eV/Å unless a doubt says otherwise, by our optimiser, in which a learned potential only chooses the next point. Each energy is then a single point with a search for lower electronic states, magnetic ones included. The values in optB88-vdW, rev-vdW-DF2 and RPBE are such single points on r²SCAN+rVV10's structures, and not those methods' own minima or saddles. RPBE has no dispersion term, so can put a state that dispersion binds, as it does a large adsorbed molecule, far too high.", "search_for_poses": "Poses of the whole molecule were proposed by the learned potential PET-MAD-S 1.6.0 and another learned potential, from 208 starts and by brief heating. DFT relaxed 6 of the lowest. The bound state is the lowest that stayed whole, of those and of the reactions' own starts, and a lower one may exist.", "search_for_reactions": "The sorts of reaction were chosen by rule, from the molecule's groups and the face's sites. Each was searched with the potential PET-MAD (PET-MAD-S 1.6, learned from r²SCAN without spin), with D3(BJ) added, from many docked starts at a few sites of each kind and from the lowest poses, by climbing from half-made bonds and by driving them. DFT followed the likeliest paths of the likeliest sorts, going by their tops and by how firmly their products are held. A product is its own path's, and a lower one may lie at another site. A saddle has a negative curvature in DFT, and was followed down on both sides. No barrier was searched for between the gas, the bound state and a path's own start. A lower path, or another reaction altogether, may exist.", "warnings": "The optimiser's points go through the program's interface for dynamics, which can warn of a trajectory's energy whenever the search jumps to an unrelated structure. A real change of electronic state at a given structure shows against its single point, and is then listed as a doubt.", "states": "All of these are r²SCAN+rVV10's, unless a key names another method. An atom's number is its place in the cell, and a bonded neighbour is any atom within about 1.3 times the sum of the covalent radii, which at a saddle can be a mere contact. Energies count from the surface before the step, with any arriving gas far away. An imaginary wavenumber is from DFT's curvature along a direction that the optimiser's model gave, so its size is a lower limit. Where a molecule has no bound empty level, its LUMO is a state of its box. A d band's centre is taken from 10 eV below the Fermi level to 5 eV above. The dipole is the whole cell's, and is positive where its positive end is on top. Positions are those of the molecule and the atoms that hold it, with the vacuum along +z."}, "known_errors": ["This method's transition states missed our check against measurements: r²SCAN+rVV10 put 18 of 19, mostly of small molecules on silicon and metals, lower against the gas than experiments do, and was off by 0.38 eV on average (76% of their mean size, or 3.7 decades in a rate at 250 °C), and rev-vdW-DF2 by 0.30 eV (59%). A second check judged r²SCAN+rVV10's mean errors by pass marks that we fixed beforehand. Its measurements are mostly of small molecules, and its desorptions mostly of weakly bound ones, near 200 K. The 55 free-energy barriers to desorption from metals were 22% off, mostly too high, which passes, but is no better than guessing one value for all (rev-vdW-DF2 was 30% off, mostly too low, and misses). Without Au and Ag r²SCAN+rVV10's error is 32%, which would miss. The 31 on bare oxides and graphite were 18% off, which passes (rev-vdW-DF2 was 29% off, and misses). The 20 prefactors of desorption were 1.5 decades off, mostly too high, which only just passes, but is no better than guessing one value for all. The 16 free-energy barriers to a first reaction on metals were 26% off, mostly too low, which misses (rev-vdW-DF2 was 26% off, mostly too low, and misses). The 14 free-energy barriers to a layer's decomposition on metals were 51% off, mostly too high, which misses, and is no better than guessing one value for all (rev-vdW-DF2 was 50% off, and misses). The worst was four times too high, in a perfect layer that left its fragments no free site, and 3 more layers gave no value. The 10 chances that a precursor reacts at a collision were 4.2 decades off, too high in 8, which misses, and is no better than guessing one value for all (rev-vdW-DF2 was 4.0 decades off, too high in 8, and misses). About half of those references are our estimates from the dose that saturates a face, whereas the calculation is for its best site. The 12 chances that H₂ or CH₄ reacts at a collision with a metal were 1.6 decades off, too high in 12, which passes (rev-vdW-DF2 was 1.0 decades off, too high in 10, and passes). The 43 full layers' densities were 27% off, which misses. On metals the outcome was right for 42 of 43 molecules that react on heating, and 18 of 27 that leave whole, which misses. Another 5 of its slowest cases hadn't ended. No rate was checked for a precursor of Mo, Ru or Hf, on a native oxide, or for any precursor on a layer.", "In r²SCAN+rVV10, 39 bound states moved by 0.02 eV on average (1% of the binding), and by 0.2 eV at most. The tops of 34 fastest reactions moved by 0.11 eV (11% of the barrier): four were lower by 0.1 to 0.5 eV, and three were higher, the worst by 0.8 and 1.2 eV. Once a slower reaction's top fell by 0.5 eV, which made it the fastest. Both searches share their potentials and their rules for sites, so they can miss the same path.", "Outside the rates, energies are electronic ones, extrapolated to no smearing, with no zero-point, thermal or entropy terms and no spin–orbit coupling. They hold for this slab and coverage, and the slab's size wasn't varied for this case.", "The face is one ideal slab, without steps, defects or impurities other than any that its description names, and it carries one such molecule in each cell.", "These are calculated steps on ideal slabs, and no forecast of whether or where a film grows, even where the methods agree. A rule that we built on such steps called 22 of 50 published cases of selective deposition rightly (44%), where always saying “no selectivity” gets 25."], "binding": {"value": {"quantity": "adsorption energy, which is negative where it binds. With its sign turned it's the barrier to desorption, if none lies in the way of adsorption", "eV": {"r²SCAN+rVV10": -3.66, "optB88-vdW": -2.98, "rev-vdW-DF2": -3.06, "RPBE": -1.07}, "agreement": "The slab's 3 methods with dispersion agree on the sign, and span 0.68 eV, or 19% of r²SCAN+rVV10's value. RPBE, without dispersion, has the same sign as r²SCAN+rVV10."}, "relaxed_poses_above_the_lowest_in_r²SCAN+rVV10_eV": "0.00 (it reacted), 0.39 (it reacted), 0.45 (it reacted), 0.49, 0.69 (it reacted), 0.89. These are the relaxations' own energies, before any search for a lower magnetic state.", "held_by": "3 bonds between its Mo and the face's Ru, 2 bonds between its O and the face's Ru and 4 bonds between its Cl and the face's Ru", "shortest_distances_Å": {"its Mo to the face's Ru": 2.47, "its O to the face's Ru": 2.05, "its Cl to the face's Ru": 2.52}, "its_most_stretched_bond": "Mo–Cl, by 22%", "states": {"the surface alone": {"bonded_neighbours_Å": {"Ru61": "9 Ru at 2.57 to 2.70", "Ru62": "9 Ru at 2.57 to 2.70"}, "bader_charges_e": {"Ru61": -0.06, "Ru62": -0.06}, "work_function_eV": 5.15, "d_band_centres_from_the_fermi_level_eV": {"Ru61": -1.65, "Ru62": -1.65}, "dipole_e_Å": 0.02}, "the free molecule": {"bonded_neighbours_Å": {"Mo65": "O67 1.68, O66 1.68, Cl69 2.25, Cl68 2.25"}, "bader_charges_e": {"Mo65": 2.46}, "homo_lumo_gap_eV": {"r²SCAN+rVV10": 4.18}}, "the bound molecule": {"bonded_neighbours_Å": {"Ru61": "O67 2.05, 9 Ru at 2.60 to 2.88, Mo65 2.64", "Ru62": "Mo65 2.47, 9 Ru at 2.54 to 2.83", "Mo65": "O66 1.79, O67 1.79, Ru62 2.47, Ru61 2.64, Ru57 2.65, Cl68 2.72, Cl69 2.74"}, "bader_charges_e": {"Ru61": 0.18, "Ru62": -0.01, "Mo65": 1.71, "sum over the atoms from the gas": -1.21}, "work_function_eV": 4.96, "dipole_e_Å": 0.1}}, "vibrations": {"method": "r²SCAN+rVV10, harmonic, with imaginary wavenumbers written as negative", "moving_atoms": "Cl2MoO2", "zero_point_energy_less_the_reactants_eV": -0.0, "wavenumbers_per_cm": [766, 745, 411, 371, 289, 225, 199, 196, 184, 162, 129, 103, 91, 73, 63]}, "positions_Å": "Ru50 10.81 3.14 12.32; Ru51 9.43 5.42 12.33; Ru57 6.65 0.74 12.40; Ru58 5.37 3.14 12.32; Ru61 9.53 0.74 12.40; Ru62 8.09 3.16 12.21; Ru63 6.74 5.42 12.32; Mo65 8.10 1.86 14.30; O66 6.66 0.81 14.45; O67 9.53 0.79 14.45; Cl68 9.82 3.95 14.49; Cl69 6.36 3.96 14.48"}, "reactions": [{"sort": "scission of its Mo–Cl bond", "equation": "MoO₂Cl₂ → MoO₂Cl* + Cl*", "reacting_bonds": {"where_the_path's_search_began": "with only the ligand brought to a Ru atom bonded to nine Ru", "bonds_to_break": ["Mo65–Cl68"], "pairs_that_the_search_drew_together": ["Cl68–Ru64"]}, "outcome": "No barrier was found along this path. DFT followed it downhill to the reacted state. It starts 0.40 eV below the reactants apart, with the gas's nearest atom 3.9 Å from one of the surface's. The product has a lower form, which a learned potential found and DFT relaxed, and the way to it wasn't calculated. The reaction energy is that form's.", "values": [{"quantity": "reaction energy with all the products on the surface, from the reactants apart", "eV": {"r²SCAN+rVV10": -4.22, "optB88-vdW": -3.57, "rev-vdW-DF2": -3.64, "RPBE": -1.99}, "agreement": "The slab's 3 methods with dispersion agree on the sign, and span 0.65 eV, or 15% of r²SCAN+rVV10's value. RPBE, without dispersion, has the same sign as r²SCAN+rVV10."}], "states": [{"state": "the path's start", "is": "no minimum, but the point from which DFT's free relaxation began, as the potential's search placed it", "energy_eV": -0.4, "lengths_Å": {"Mo65–Cl68": 2.25, "Cl68–Ru64": 4.47}}, {"state": "the path's end", "is": "a minimum", "energy_eV": -3.6, "lengths_Å": {"Mo65–Cl68": 3.5, "Cl68–Ru64": 3.8}, "bonded_neighbours_Å": {"Ru64": "9 Ru at 2.55 to 2.76", "Mo65": "O66 1.78, O67 1.78, Cl69 2.27, Ru49 2.64, Ru50 2.66, Ru61 2.67", "Cl68": "Ru52 2.40, Ru53 2.41, Ru49 2.49"}, "bader_charges_e": {"Ru64": -0.03, "Mo65": 1.86, "Cl68": -0.46, "sum over the atoms from the gas": -0.92}, "work_function_eV": 5.27, "dipole_e_Å": -0.07, "other_bonds_since_the_reactants": "Ru49–Mo65, Ru49–Cl68, Ru50–Mo65, Ru50–O67, Ru52–Cl68, Ru53–Cl68, Ru61–Mo65 and Ru61–O66 formed"}, {"state": "the settled product", "bonded_neighbours_Å": {"Ru64": "9 Ru at 2.55 to 2.72", "Mo65": "O67 1.78, O66 1.78, Cl69 2.27, Ru49 2.47, Ru50 2.76, Ru61 2.76", "Cl68": "Ru57 2.47, Ru56 2.47, Ru53 2.47"}, "bader_charges_e": {"Ru64": -0.03, "Mo65": 1.87, "Cl68": -0.47}, "work_function_eV": 5.3, "dipole_e_Å": -0.09}], "positions_Å": {"the settled product": "Ru49 6.77 10.10 12.34; Ru50 5.40 12.55 12.36; Ru53 9.42 10.12 12.31; Ru56 10.78 7.79 12.31; Ru57 1.32 10.13 12.31; Ru61 3.98 10.08 12.35; Ru64 5.40 7.75 12.29; Mo65 5.66 10.75 14.44; O66 4.02 10.05 14.42; O67 5.48 12.52 14.43; Cl68 10.78 9.35 14.23; Cl69 7.03 9.95 16.06"}}, {"sort": "scission of its Mo–O bond", "equation": "MoO₂Cl₂ → MoOCl* + O* + Cl*, in which further bonds part too", "reacting_bonds": {"where_the_path's_search_began": "with the molecule's Mo brought to a Ru atom bonded to nine Ru, and its O to a Ru atom bonded to nine Ru", "bonds_to_break": ["Mo65–O67"], "pairs_that_the_search_drew_together": ["Mo65–Ru51", "O67–Ru56"]}, "outcome": "One saddle was found on the path.", "values": [{"quantity": "barrier, from the bound molecule to the highest saddle", "eV": {"r²SCAN+rVV10": 0.59, "optB88-vdW": 0.51, "rev-vdW-DF2": 0.54, "RPBE": 0.34}, "agreement": "The slab's 3 methods with dispersion span 0.08 eV, or 14% of r²SCAN+rVV10's value."}, {"quantity": "energy of the highest saddle, from the reactants apart", "eV": {"r²SCAN+rVV10": -3.06, "optB88-vdW": -2.47, "rev-vdW-DF2": -2.52, "RPBE": -0.73}, "agreement": "The slab's 3 methods with dispersion agree on the sign, and span 0.59 eV, or 19% of r²SCAN+rVV10's value. RPBE, without dispersion, has the same sign as r²SCAN+rVV10."}, {"quantity": "reaction energy with all the products on the surface, from the reactants apart", "eV": {"r²SCAN+rVV10": -3.7, "optB88-vdW": -3.03, "rev-vdW-DF2": -3.12, "RPBE": -1.28}, "agreement": "The slab's 3 methods with dispersion agree on the sign, and span 0.67 eV, or 18% of r²SCAN+rVV10's value. RPBE, without dispersion, has the same sign as r²SCAN+rVV10."}], "states": [{"state": "the saddle", "is": "a saddle", "energy_eV": -3.06, "lengths_Å": {"Mo65–O67": 3.03, "Mo65–Ru51": 2.43, "O67–Ru56": 1.97}, "imaginary_wavenumber_per_cm": 56, "bonded_neighbours_Å": {"Ru51": "O67 2.03, Mo65 2.43, 9 Ru at 2.63 to 2.85", "Ru56": "O67 1.97, 9 Ru at 2.58 to 2.84", "Mo65": "O66 1.76, Cl68 2.28, Cl69 2.54, Ru51 2.43, Ru62 2.48, Ru50 2.87", "O67": "Ru56 1.97, Ru55 1.97, Ru51 2.03"}, "bader_charges_e": {"Ru51": 0.11, "Ru56": 0.23, "Mo65": 1.61, "O67": -0.91, "sum over the atoms from the gas": -1.23}, "work_function_eV": 5.28, "dipole_e_Å": -0.07, "other_bonds_since_the_reactants": "Ru50–Mo65, Ru50–O66, Ru55–O67, Ru58–Cl69, Ru62–Mo65 and Ru62–Cl69 formed"}, {"state": "the path's end", "is": "a minimum", "energy_eV": -3.7, "lengths_Å": {"Mo65–O67": 3.14, "Mo65–Ru51": 2.48, "O67–Ru56": 1.97}, "bonded_neighbours_Å": {"Ru51": "O67 2.02, Mo65 2.48, 9 Ru at 2.63 to 2.83", "Ru56": "O67 1.97, 9 Ru at 2.58 to 2.80", "Mo65": "O66 1.78, Cl68 2.27, Ru62 2.30, Ru51 2.48, Ru50 2.83", "O67": "Ru56 1.97, Ru55 1.98, Ru51 2.02"}, "bader_charges_e": {"Ru51": 0.09, "Ru56": 0.24, "Mo65": 1.46, "O67": -0.9, "sum over the atoms from the gas": -1.38}, "work_function_eV": 5.33, "dipole_e_Å": -0.1, "other_bonds_since_the_reactants": "Ru50–Mo65, Ru50–O66, Ru51–O67, Ru53–Cl69, Ru55–O67, Ru57–Cl69, Ru58–Cl69 and Ru62–Mo65 formed, and Mo65–Cl69 parted"}]}], "rates": {"about": "Rates are by transition-state theory, from each named method's energies on r²SCAN+rVV10's structures, with a value for each temperature. The spread is the range of the methods' logarithms. rev-vdW-DF2 and optB88-vdW are close kin, so their agreement shows little. Gases are ideal, with their translation, rigid rotation, symmetry number and spin. Calculated vibrations are r²SCAN+rVV10's harmonic ones, of the whole molecule and of the surface's light atoms that it engages. A small imaginary one counts as real, and any under 50 cm⁻¹ is raised to that. Estimated vibrations come from a rule of ours, which turns a gas's rigid motions into soft vibrations and is fitted to calculated ones, so their prefactors are only typical ones. On 919 calculated states, most of them outside that fit, it misses the free energy's thermal part by 12% on average (about 13-fold in a rate at 280 °C), and by far more with bulky ligands, so it's shifted to match a like calculated state where there is one. Every site is taken to cover 0.2 nm², to match the calculated one, to ignore its neighbours and to trap each molecule that strikes it while it's empty. Desorption follows from that by detailed balance. “At once” marks a constant over kT/h, about 10¹³ s⁻¹, where this theory fails and no spread is given. A reaction's rate is how fast an unreacted site is converted for good, if that were its only reaction. A product can fall back until its by-product leaves, or until a further step uses it up, which is assumed to take a second. Only the time that a site spends unreacted is counted, so a rate can exceed that step's. A reaction with no barrier, whose product lies below the bound molecule, is taken straight from the gas, with no wait as that molecule, so its rate is an upper limit. The rate includes the wait for a molecule, so it can't exceed the collisions, and methods that all reach that limit may still differ on the barrier. Tunnelling, other conformers and a weakly bound molecule's free gliding are left out, so the spread isn't the whole error. These are single steps on an ideal face, and not rates of growth.", "celsius": [150, 250, 350, 450], "gas_pressure_Pa": 10, "log10_collisions_with_a_site_per_second": [4.3, 4.2, 4.2, 4.1], "the_whole_molecule": {"vibrations": "calculated", "entropy_of_adsorption_J_per_mol_K_at_250_C_and_1_bar": -188, "desorption": {"log10_prefactor_per_second_at_250_C": 17.8, "arrhenius_activation_energy_eV_at_250_C": {"r²SCAN+rVV10": 3.57, "rev-vdW-DF2": 2.97, "optB88-vdW": 2.89}, "log10_rate_constant_per_second": {"r²SCAN+rVV10": [-24.7, -16.5, -11.0, -7.1], "rev-vdW-DF2": [-17.6, -10.8, -6.2, -3.0], "optB88-vdW": [-16.6, -10.0, -5.5, -2.4], "spread": [8.1, 6.5, 5.5, 4.7]}}, "log10_share_of_sites_taken_if_it_did_not_react": {"r²SCAN+rVV10": [0.0, 0.0, 0.0, 0.0], "rev-vdW-DF2": [0.0, 0.0, 0.0, 0.0], "optB88-vdW": [0.0, 0.0, 0.0, 0.0], "spread": [0.0, 0.0, 0.0, 0.0]}}, "reactions": [{"equation": "MoO₂Cl₂ → MoO₂Cl* + Cl*", "note": "No barrier was found on the path to its product, so its rate is an upper limit.", "vibrations": "calculated", "log10_chance_that_a_colliding_molecule_reacts_before_it_leaves": {"r²SCAN+rVV10": [0.0, 0.0, 0.0, 0.0], "rev-vdW-DF2": [0.0, 0.0, 0.0, 0.0], "optB88-vdW": [0.0, 0.0, 0.0, 0.0], "spread": [0.0, 0.0, 0.0, 0.0]}, "log10_rate_per_site_per_second_if_it_were_the_only_reaction": {"r²SCAN+rVV10": [4.3, 4.2, 4.2, 4.1], "rev-vdW-DF2": [4.3, 4.2, 4.2, 4.1], "optB88-vdW": [4.3, 4.2, 4.2, 4.1], "spread": [0.0, 0.0, 0.0, 0.0]}}, {"equation": "MoO₂Cl₂ → MoOCl* + O* + Cl*, in which further bonds part too", "note": "By r²SCAN+rVV10 at 150 °C its product mostly falls back, so its rate rests on the assumed further step, and would be higher if that is quicker, as when its parts move apart on the metal or one of them desorbs.", "vibrations": "calculated and estimated", "over_its_transition_state_from_the_bound_molecule": {"log10_prefactor_per_second_at_250_C": 13.2, "log10_rate_constant_per_second": {"r²SCAN+rVV10": [5.6, 7.1, 8.0, 8.8], "rev-vdW-DF2": [6.2, 7.6, 8.5, 9.1], "optB88-vdW": [6.6, 7.9, 8.7, 9.4], "spread": [1.0, 0.8, 0.7, 0.6]}}, "log10_rate_per_site_per_second_if_it_were_the_only_reaction": {"r²SCAN+rVV10": [0.6, 0.5, 0.5, 0.4], "rev-vdW-DF2": [0.8, 0.6, 0.6, 0.5], "optB88-vdW": [0.7, 0.6, 0.5, 0.5], "spread": [0.2, 0.1, 0.1, 0.1]}}]}, "run_times": ["placing of the adsorbate's starts, by geometry alone: 1 s on 4 vCPUs (AMD EPYC).", "relaxations with a learned potential, and not DFT, 2 runs (69 atoms): 1 to 30 s each on one shared H100.", "anneals by molecular dynamics, and relaxations with a learned potential, and not DFT, 3 runs (69 atoms): 38 to 72 s each on one shared H100.", "search for poses with the learned potential PET-MAD-S 1.6.0 and D3 (69 atoms): 659 s on 16 vCPUs (AMD EPYC).", "r²SCAN+rVV10 relaxation, with the learned potential PET-MAD choosing the steps, 8 runs (64 to 69 atoms): 88 to 298 s each on 16 vCPUs (AMD EPYC).", "r²SCAN+rVV10 single point, with a search for lower electronic states, 11 runs (64 to 69 atoms): 602 to 1,211 s each on 16 vCPUs (AMD EPYC).", "r²SCAN+rVV10 relaxation of a molecule in the DFT code, with the learned potential PET-MAD choosing the steps (5 atoms): 22 s on 8 vCPUs (AMD EPYC).", "r²SCAN+rVV10 single point of a molecule in the DFT code, with a search for lower electronic states (5 atoms): 33 s on 8 vCPUs (AMD EPYC).", "search for the step's paths with the learned potential PET-MAD and D3(BJ), 2 runs (69 atoms): 1,791 to 1,856 s each on 16 vCPUs (AMD EPYC).", "r²SCAN+rVV10 search for saddles and their ends in the DFT code, with the learned potential PET-MAD choosing the steps, 2 runs (69 atoms): 795 to 17,083 s each on 16 vCPUs (AMD EPYC).", "rev-vdW-DF2 single point, with a search for lower electronic states, 4 runs (64 to 69 atoms): 253 to 449 s each on 16 vCPUs (AMD EPYC, Intel Xeon).", "optB88-vdW single point, with a search for lower electronic states, 4 runs (64 to 69 atoms): 268 to 372 s each on 16 vCPUs (AMD EPYC).", "RPBE single point, with a search for lower electronic states, 4 runs (64 to 69 atoms): 207 to 427 s each on 16 vCPUs (AMD EPYC).", "rev-vdW-DF2 single point of a molecule in the DFT code, with a search for lower electronic states (5 atoms): 16 s on 8 vCPUs (AMD EPYC).", "optB88-vdW single point of a molecule in the DFT code, with a search for lower electronic states (5 atoms): 15 s on 8 vCPUs (AMD EPYC).", "RPBE single point of a molecule in the DFT code, with a search for lower electronic states (5 atoms): 9 s on 8 vCPUs (AMD EPYC).", "a run of the DFT code that needed more memory (69 atoms): 835 s on 16 vCPUs (AMD EPYC).", "r²SCAN+rVV10 search for saddles and their ends in the DFT code, with the learned potential PET-MAD choosing the steps (69 atoms): 26,389 s on 32 vCPUs (AMD EPYC).", "rev-vdW-DF2 single points on 3 structures in the DFT code, with a search for lower electronic states (69 atoms): 1,242 s on 16 vCPUs (AMD EPYC).", "optB88-vdW single points on 3 structures in the DFT code, with a search for lower electronic states (69 atoms): 1,223 s on 16 vCPUs (Intel Xeon).", "RPBE single points on 3 structures in the DFT code, with a search for lower electronic states (69 atoms): 1,221 s on 16 vCPUs (AMD EPYC).", "r²SCAN+rVV10 force constants by finite differences in the DFT code, 2 runs (69 atoms): 1,414 to 1,687 s each on 16 vCPUs (AMD EPYC).", "r²SCAN+rVV10 force constants by finite differences in the DFT code (5 atoms): 143 s on 8 vCPUs (AMD EPYC)."]}